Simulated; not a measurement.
{"formula": "Li2TiSiO5", "space_group": "P4/nmm", "property": "orbital make-up of the electronic states", "method": {"name": "r²SCAN, with Löwdin's projections of the states", "program": "our DFT code", "known_error": "In our tests on 61 crystals, our DFT code and VASP agreed within 0.05 eV on a centre and 1 point on a share nine times in ten, but another choice of orbitals often changes a share by 10 to 60% of itself, and typically moves a centre by 0.1 eV, or by 0.3 for an early metal's d and 0.7 for a metal's p."}, "notes": ["Our DFT code projects the states on free atoms' orbitals, made orthogonal by Löwdin's method, and our own script averages over energy, so counts and shares are approximate.", "A shell's centre is the mean energy of the middle 80% of its filled states, over all its element's atoms, and its marks are the means around their 10% and 90% points. Its count includes its share of the bonds, so a formally empty shell has one too.", "What a shell has below the lowest energy that is counted, as in the 2s bands of N, O and F, is left out, so its count can be short.", "Energies are from the valence-band top, and states are counted down to −12 eV. A shell may have gaps between its marks, so its centre is a mean and needn't be a level. Weight in a distant band can pull a mark far out, and the centre too.", "The shares of the highest filled and the lowest empty state are means over any states that are degenerate with them. Those within 0.3 eV can differ, since a flatter band nearby can outweigh that state.", "The rest of the states lies in shells that aren't named, such as most elements' outer s, or in no orbital, as between the atoms. Most metals' empty p shells aren't projected on, so their neighbours' counts and shares take in part of that weight.", "The remaining notes are on the crystal's structure and ground state.", "In a wide-gap oxide of Ti, V, Nb, Ta, Mo or W, the gap in r²SCAN is typically 0 to 15% below the measured edge of absorption, by our tests."], "structure": {"origin_choice": 2, "cell": {"a": 6.426, "c": 4.394}, "sites": [["Li", "4d", 0, 0, 0], ["Ti", "2c", 0.25, 0.25, 0.4035], ["Si", "2b", 0.75, 0.25, 0.5], ["O", "2c", 0.25, 0.25, 0.792], ["O", "8i", 0.25, 0.5449, 0.2824]], "relaxed_in": "r²SCAN", "starting_structure": "a calculated one from the Materials Project"}, "values": {"filled_shells": {"Ti 3d": {"electrons_per_atom": 2.0, "centre_eV": -2.99, "lower_mark_eV": -5.0, "upper_mark_eV": -1.4}, "Si 3p": {"electrons_per_atom": 0.9, "centre_eV": -4.26, "lower_mark_eV": -4.9, "upper_mark_eV": -2.3}, "O 2p": {"electrons_per_atom": 5.1, "centre_eV": -2.47, "lower_mark_eV": -5.0, "upper_mark_eV": -0.9}}, "shares_within_0.3_eV_of_the_valence_band_top_percent": {"O 2p": 99, "the rest": 1}, "shares_within_0.3_eV_of_the_conduction_band_bottom_percent": {"Ti 3d": 85, "O 2p": 11, "Si 3p": 2, "the rest": 3}, "shares_of_the_highest_filled_state_percent": {"O 2p": 99, "the rest": 1}, "shares_of_the_lowest_empty_state_percent": {"Ti 3d": 85, "O 2p": 7, "Si 3p": 3, "the rest": 4}}, "ground_state": {"method": "r²SCAN", "program": "our DFT code", "energy_above_hull_meV_per_atom": 0, "magnetic_order": "none"}, "run_times": {"this_property": ["Our DFT code, r²SCAN single point with density of states (18 atoms, 96 k-points, 1,053-point k-mesh for the density of states): 10 s on 16 vCPUs (AMD EPYC)."]}}